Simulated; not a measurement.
{"material": "amorphous SiO₂/largely crystalline HfO₂ with an oxide layer of 75% B and 25% Pm", "family": "dipole layers between amorphous silica and largely crystalline hafnia", "design": {"dopant": "B", "codopant": "Pm", "share": 25}, "added_cations_1e14_per_cm2": {"B": 5.44, "Pm": 1.81}, "method": "Learned potentials made this structure. NEP89 quenched the two films, and PET-MAD relaxed them, and then, with every mass set to 25 u, melted the middle of the stack at 5000 K, held it at 3200 K for 4.5 ps, cooled it to 1400 K in 9 ps and then to 100 K, and relaxed it. r²SCAN in our DFT code at 500 eV (PAW, Γ point, dipole correction) then relaxed it for up to 12 steps, towards 0.12 eV/Å. Atoms tagged 0 stayed where the potentials put them, and those tagged 2 moved as one body. The undoped stacks' and crystalline oxides' values were calculated beforehand in our DFT code, with the same PAW files. A threshold shift is the vacuum step of a blank, which is the same stack with a layer of HfO₂, less this stack's. The learned potential is poor for open 4f shells, so it melted La in place of Pm, and only the DFT relaxation tells the two apart. There Pm is trivalent, with its 4f electrons held in the core, so their levels are left out of the gap.", "check_against_measurements": "This method missed its check: for six elements, differences between mean shifts were 0.32 V off, where 0.25 was allowed and predicting no change gives 0.44. That supports a large change's direction, and not its size. The other quantities are unchecked. No measured shift was compared for B. No measured shift was compared for Pm.", "limits": "There is no silicon channel, gate metal or fixed charge, and the layer was put at the interface by hand. The potentials have no explicit long-range electrostatics. PET-MAD's energies favour large dipoles more than r²SCAN's do, so it probably exaggerates differences between layers. The slab's free faces can set its gap. The melt's height is fixed by an assumed volume for each oxide, which the added thickness mostly repeats.", "note": "This is one small glass. Its step scatters from glass to glass by 0.6 to 1.2 V, depending on the layer, so only the mean of many is a prediction. A state's shares are as our DFT code divides it among the atoms, and another division would give other shares.", "caution": "Some of these results are doubtful; see the notes after them.", "zero_of_the_shifts": "The blank only adds HfO₂ to HfO₂, which should shift nothing, yet its vacuum step lies 0.26 ± 0.05 V from that of the stack with no layer, for an unknown cause. So the zero of these shifts is unsure by about that much, and those from the blank were mostly more negative than the measured ones.", "threshold_shift_of_all_cells_V": {"mean": -0.311, "standard_error": 0.077, "cells": 128, "mean_from_the_stack_with_no_layer": -0.047}, "r2SCAN": {"vacuum_step_hafnia_less_silica_eV": -1.696, "slab_gap_eV": 4.015, "highest_filled_state_shares": {"Si": 0.0, "O": 0.94, "Hf": 0.01, "Pm": 0.01, "B": 0.04}, "lowest_empty_state_shares": {"Si": 0.0, "O": 0.4, "Hf": 0.6, "Pm": 0.0, "B": 0.0}, "threshold_shift_V": -0.145, "largest_force_left_eV_per_angstrom": 0.099, "dopants": {"B": {"effective_coordination_number": 2.7, "oxygen_bond_angstrom": 1.354, "share_of_its_oxygens_on_Si": 0.2, "share_of_its_oxygens_on_Hf": 0.47}, "Pm": {"effective_coordination_number": 4.99, "oxygen_bond_angstrom": 2.357, "share_of_its_oxygens_on_Si": 0.56, "share_of_its_oxygens_on_Hf": 0.11}}, "Si_O_Si_bridges": 44, "oxygens_on_one_Si": 8, "O_O_bonds": 0}, "structure_from_the_learned_potentials": {"cell_angstrom": [10.5, 10.5, 29.0], "elements": "Si O O O O Si Si O O O Si O Si O O Si Si O Si Si O O O O O O O Si O O Si O O O O O O O Si O Si Si O O Si O Si O O O O Si O O O O Si O O O Si O O Si O O Si O O Si Si Si O O O O Hf O O Hf Hf O O O O O Hf O O O O O Hf O O O Hf O O O O O O Hf O O Hf Hf Hf O O O O O Hf O O Hf Hf Hf O O Hf O O Hf O O O O Hf Hf O O Hf O Hf O Hf Hf O Hf Hf O Pm B B O O O O O O B B O O O Pm B B O O O", "tags": "11111010010010001101010101001101001111001001101010010010000111100101101111211121121112111212112221221111212212122111111222222121212211222212222211111111111111111111", "positions_angstrom": [[8.594, 2.237, 12.406], [7.263, 8.135, 11.82], [2.182, 8.161, 11.272], [9.276, 9.239, 10.498], [8.635, 5.115, 13.201], [1.683, 9.349, 5.961], [9.659, 5.955, 9.438], [3.358, 4.165, 8.557], [4.925, 0.256, 5.719], [9.266, 6.538, 10.906], [9.61, 0.079, 6.146], [5.833, 0.377, 8.185], [3.4, 1.674, 11.533], [0.012, 7.313, 8.838], [5.95, 8.423, 5.389], [5.747, 9.278, 8.455], [9.144, 2.795, 9.669], [2.026, 2.359, 12.047], [7.364, 8.308, 6.233], [5.904, 1.269, 13.289], [2.105, 6.207, 7.804], [1.528, 4.072, 13.9], [8.967, 1.576, 5.967], [8.735, 9.606, 14.775], [4.511, 8.769, 7.51], [5.65, 9.157, 10.043], [7.072, 8.589, 7.817], [4.584, 9.181, 5.916], [10.084, 1.464, 10.067], [3.246, 0.048, 11.589], [1.116, 0.447, 8.266], [4.612, 2.028, 12.588], [8.209, 4.13, 6.658], [3.106, 8.949, 5.238], [9.687, 7.983, 12.838], [2.966, 6.061, 12.561], [8.309, 3.046, 11.03], [5.975, 10.321, 12.531], [8.014, 2.541, 6.89], [8.266, 6.064, 8.558], [8.809, 8.015, 11.462], [0.682, 6.831, 7.433], [0.907, 7.991, 6.354], [0.659, 10.295, 11.957], [5.872, 8.956, 11.636], [1.533, 2.036, 8.251], [9.848, 0.161, 11.06], [8.243, 2.182, 8.461], [1.423, 5.374, 10.21], [2.145, 10.183, 7.273], [6.48, 2.259, 6.482], [1.937, 9.738, 11.114], [10.131, 0.107, 7.703], [10.202, 5.732, 6.777], [7.194, 2.282, 13.181], [7.892, 6.78, 6.064], [8.597, 5.654, 7.008], [3.987, 2.076, 7.291], [8.492, 9.428, 5.826], [9.806, 4.263, 9.382], [1.157, 2.592, 13.426], [3.766, 6.428, 9.973], [8.716, 0.646, 12.091], [5.31, 1.259, 6.923], [0.48, 10.253, 5.267], [3.589, 2.05, 9.968], [3.064, 2.584, 8.489], [1.463, 10.159, 9.632], [5.899, 1.216, 14.922], [2.675, 5.5, 9.124], [3.458, 7.097, 11.443], [9.817, 8.456, 14.384], [0.553, 2.472, 18.991], [3.634, 0.047, 20.13], [1.916, 9.294, 21.948], [10.473, 5.285, 20.067], [7.149, 4.059, 17.907], [1.544, 1.456, 14.498], [8.915, 9.294, 21.947], [1.943, 1.164, 19.628], [2.028, 6.713, 19.611], [3.667, 8.968, 23.761], [6.864, 3.004, 16.261], [0.355, 5.93, 16.807], [0.205, 0.082, 20.116], [1.912, 1.321, 21.747], [1.636, 10.372, 15.616], [8.656, 2.958, 18.617], [5.573, 6.258, 15.664], [5.416, 4.042, 21.947], [7.179, 7.94, 19.658], [8.916, 4.046, 21.95], [3.838, 9.261, 17.807], [0.197, 7.827, 19.762], [3.665, 1.275, 23.701], [0.165, 6.527, 23.711], [3.667, 10.407, 22.23], [8.709, 5.397, 17.972], [7.166, 6.526, 23.706], [1.917, 4.046, 21.945], [7.149, 5.407, 20.076], [3.794, 5.454, 20.102], [3.383, 9.62, 15.933], [5.506, 6.874, 19.666], [0.168, 3.716, 23.76], [7.116, 0.644, 20.143], [5.415, 7.822, 23.337], [0.165, 10.409, 22.231], [5.268, 1.267, 19.588], [7.164, 3.716, 23.762], [5.739, 3.117, 18.926], [0.165, 8.97, 23.76], [8.913, 1.322, 21.75], [3.637, 7.928, 19.538], [0.023, 9.277, 18.346], [10.207, 10.477, 16.412], [10.041, 2.636, 13.046], [8.955, 1.244, 19.613], [10.486, 4.31, 18.396], [8.915, 7.822, 23.337], [8.917, 6.573, 21.753], [3.667, 6.526, 23.709], [5.415, 2.57, 23.336], [5.413, 1.321, 21.75], [0.165, 1.276, 23.703], [3.861, 4.106, 18.347], [7.164, 8.967, 23.761], [8.843, 10.205, 18.481], [5.413, 6.569, 21.753], [5.14, 0.177, 17.982], [8.916, 2.571, 23.336], [1.915, 7.823, 23.34], [3.4, 2.461, 19.35], [1.844, 10.367, 17.952], [0.166, 5.161, 22.238], [5.417, 9.292, 21.945], [3.667, 5.16, 22.235], [7.166, 1.275, 23.707], [8.746, 6.78, 19.588], [7.166, 5.158, 22.235], [1.914, 6.573, 21.756], [1.916, 2.571, 23.333], [7.167, 10.409, 22.233], [3.666, 3.717, 23.76], [4.029, 4.92, 14.524], [1.684, 6.606, 16.649], [9.835, 6.881, 16.553], [9.396, 7.743, 17.516], [3.777, 3.738, 16.508], [0.852, 8.903, 14.58], [6.117, 5.038, 13.173], [8.109, 1.065, 15.975], [1.826, 7.642, 17.616], [7.373, 5.1, 13.202], [5.434, 6.594, 16.901], [4.684, 7.965, 12.065], [5.532, 5.554, 17.959], [1.967, 4.984, 18.442], [0.647, 5.658, 12.509], [8.977, 0.053, 15.748], [6.932, 1.759, 15.702], [9.572, 7.085, 15.228], [2.493, 6.318, 15.686], [5.243, 7.784, 17.561]]}, "structure_after_r2SCAN": {"cell_angstrom": [10.5, 10.5, 29.0], "elements": "Si O O O O Si Si O O O Si O Si O O Si Si O Si Si O O O O O O O Si O O Si O O O O O O O Si O Si Si O O Si O Si O O O O Si O O O O Si O O O Si O O Si O O Si O O Si Si Si O O O O Hf O O Hf Hf O O O O O Hf O O O O O Hf O O O Hf O O O O O O Hf O O Hf Hf Hf O O O O O Hf O O Hf Hf Hf O O Hf O O Hf O O O O Hf Hf O O Hf O Hf O Hf Hf O Hf Hf O Pm B B O O O O O O B B O O O Pm B B O O O", "tags": "11111010010010001101010101001101001111001001101010010010000111100101101111211121121112111212112221221111212212122111111222222121212211222212222211111111111111111111", "positions_angstrom": [[8.512, 2.216, 12.396], [7.206, 8.043, 11.789], [2.109, 8.129, 11.241], [9.216, 9.191, 10.506], [8.35, 5.032, 13.195], [1.683, 9.349, 5.961], [9.663, 5.932, 9.425], [3.358, 4.165, 8.557], [4.925, 0.256, 5.719], [9.276, 6.487, 10.908], [9.61, 0.079, 6.146], [5.833, 0.377, 8.185], [3.336, 1.626, 11.521], [0.012, 7.313, 8.838], [5.95, 8.423, 5.389], [5.747, 9.278, 8.455], [9.121, 2.776, 9.685], [1.955, 2.274, 12.068], [7.364, 8.308, 6.233], [5.823, 1.214, 13.258], [2.105, 6.207, 7.804], [1.439, 4.077, 13.813], [8.967, 1.576, 5.967], [8.555, 9.676, 14.616], [4.511, 8.769, 7.51], [5.619, 9.126, 10.036], [7.072, 8.589, 7.817], [4.584, 9.181, 5.916], [10.052, 1.44, 10.079], [3.192, 0.0, 11.567], [1.116, 0.447, 8.266], [4.558, 1.972, 12.541], [8.209, 4.13, 6.658], [3.106, 8.949, 5.238], [9.614, 7.89, 12.845], [2.838, 6.093, 12.59], [8.242, 3.018, 11.016], [5.936, 10.265, 12.506], [8.014, 2.541, 6.89], [8.266, 6.064, 8.558], [8.76, 7.953, 11.456], [0.682, 6.831, 7.433], [0.907, 7.991, 6.354], [0.59, 10.242, 11.948], [5.834, 8.902, 11.625], [1.533, 2.036, 8.251], [9.782, 0.128, 11.054], [8.243, 2.182, 8.461], [1.402, 5.37, 10.2], [2.145, 10.183, 7.273], [6.48, 2.259, 6.482], [1.872, 9.709, 11.103], [10.131, 0.107, 7.703], [10.202, 5.732, 6.777], [7.118, 2.218, 13.184], [7.892, 6.78, 6.064], [8.597, 5.654, 7.008], [3.987, 2.076, 7.291], [8.492, 9.428, 5.826], [9.795, 4.242, 9.402], [1.059, 2.571, 13.417], [3.742, 6.404, 10.011], [8.651, 0.626, 12.07], [5.31, 1.259, 6.923], [0.48, 10.253, 5.267], [3.547, 2.04, 9.971], [3.064, 2.584, 8.489], [1.429, 10.139, 9.62], [5.735, 1.139, 14.879], [2.675, 5.5, 9.124], [3.388, 7.094, 11.458], [9.618, 8.459, 14.368], [0.072, 2.444, 18.994], [3.189, 0.044, 20.134], [1.444, 9.283, 21.971], [10.016, 5.26, 20.085], [6.698, 4.045, 17.901], [1.354, 1.466, 14.55], [8.442, 9.283, 21.97], [1.475, 1.173, 19.648], [1.556, 6.685, 19.634], [3.194, 8.957, 23.784], [6.553, 2.942, 16.275], [-0.111, 5.923, 16.838], [-0.258, 0.065, 20.137], [1.44, 1.311, 21.77], [1.36, 10.365, 15.676], [8.179, 2.965, 18.675], [5.131, 6.413, 15.716], [4.943, 4.032, 21.97], [6.727, 7.923, 19.735], [8.444, 4.035, 21.973], [3.435, 9.309, 17.969], [-0.266, 7.816, 19.808], [3.193, 1.264, 23.724], [-0.308, 6.516, 23.734], [3.195, 10.396, 22.253], [8.244, 5.38, 18.0], [6.693, 6.515, 23.729], [1.444, 4.035, 21.968], [6.681, 5.393, 20.108], [3.333, 5.425, 20.121], [3.056, 9.578, 16.071], [5.056, 6.851, 19.708], [-0.304, 3.705, 23.783], [6.66, 0.629, 20.17], [4.943, 7.811, 23.36], [-0.308, 10.398, 22.254], [4.824, 1.302, 19.616], [6.692, 3.705, 23.785], [5.284, 3.141, 18.941], [-0.308, 8.959, 23.783], [8.441, 1.311, 21.773], [3.154, 7.905, 19.619], [-0.412, 9.273, 18.367], [9.91, 10.374, 16.418], [9.953, 2.637, 13.029], [8.491, 1.229, 19.622], [10.015, 4.293, 18.404], [8.442, 7.811, 23.36], [8.444, 6.562, 21.776], [3.194, 6.515, 23.732], [4.942, 2.56, 23.359], [4.941, 1.31, 21.773], [-0.307, 1.265, 23.726], [3.416, 4.116, 18.323], [6.691, 8.956, 23.784], [8.421, 10.239, 18.433], [4.941, 6.558, 21.776], [4.767, 0.206, 18.034], [8.443, 2.56, 23.359], [1.442, 7.812, 23.364], [2.932, 2.432, 19.259], [1.438, 10.357, 18.01], [-0.306, 5.15, 22.261], [4.944, 9.282, 21.968], [3.194, 5.149, 22.258], [6.694, 1.264, 23.73], [8.292, 6.771, 19.616], [6.694, 5.147, 22.258], [1.442, 6.562, 21.779], [1.443, 2.56, 23.356], [6.694, 10.398, 22.256], [3.193, 3.706, 23.784], [3.719, 5.049, 14.605], [1.238, 6.584, 16.694], [9.397, 6.907, 16.594], [8.927, 7.725, 17.579], [3.471, 3.773, 16.481], [0.649, 8.875, 14.619], [5.836, 4.896, 13.456], [7.93, 1.094, 15.93], [1.35, 7.623, 17.659], [7.095, 4.982, 13.329], [5.006, 6.67, 16.972], [4.627, 7.935, 12.07], [5.094, 5.578, 17.971], [1.505, 4.952, 18.451], [0.619, 5.638, 12.4], [8.741, 0.045, 15.668], [6.715, 1.723, 15.679], [9.196, 7.187, 15.277], [2.078, 6.267, 15.766], [4.82, 7.82, 17.694]]}, "notes_on_the_results": {"known_limit": "Where our DFT code holds a lanthanide's 4f shell in the core, it uses pslibrary's PAW files with an added f projector. That projector was set by agreement with VASP, so a repeat in VASP isn't wholly independent. "}, "run_times": ["melt and quench of 2 cells with the learned potential PET-MAD, 64 runs (164 atoms): 3,337 to 7,454 s each on 4 vCPUs (AMD EPYC).", "r²SCAN relaxation in our DFT code, 128 runs (164 atoms): 127 to 736 s each on 16 vCPUs (AMD EPYC, Intel Xeon).", "HSE06 single point in our DFT code, 4 runs (164 atoms): 388 to 731 s each on 16 vCPUs (AMD EPYC, Intel Xeon)."]}